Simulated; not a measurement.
{"formula": "CaZn4", "space_group": "Cmcm", "property": "electric field gradients and quadrupole couplings", "method": {"name": "r²SCAN", "program": "dft", "known_error": "In our tests on 74 crystals, 83 quadrupole couplings of various elements lay typically 10% from the measured ones, and within 25% four times in five, though small ones can be far off."}, "notes": ["The gradients are for atoms at rest. Vzz is the tensor's principal value of largest size. A coupling is the size of eQVzz/h, for the isotope's tabulated quadrupole moment Q (Stone, IAEA, INDC(NDS)-0833, 2021). A site's number counts its element's sites in the structure's order."], "caution": "Some of these results are doubtful; see the notes after them.", "values": {"sites": {"Ca": {"Vzz_1e21_V_per_m2": -0.77, "asymmetry": 0.11, "isotope": "43Ca", "quadrupole_coupling_size_MHz": 0.758, "highest_NQR_line_MHz": 0.162}, "Zn1": {"Vzz_1e21_V_per_m2": 2.45, "asymmetry": 0.36, "Vzz_axis": "along a", "isotope": "67Zn", "quadrupole_coupling_size_MHz": 7.23, "highest_NQR_line_MHz": 2.12}, "Zn2": {"Vzz_1e21_V_per_m2": 1.85, "asymmetry": 0.68, "Vzz_axis": "along c", "isotope": "67Zn", "quadrupole_coupling_size_MHz": 5.47, "highest_NQR_line_MHz": 1.52}, "Zn3": {"Vzz_1e21_V_per_m2": 2.13, "asymmetry": 0.19, "Vzz_axis": "at 46° to its shortest bond (to Zn)", "isotope": "67Zn", "quadrupole_coupling_size_MHz": 6.28, "highest_NQR_line_MHz": 1.87}}}, "structure": {"cell": {"a": 6.232, "b": 10.108, "c": 5.891}, "sites": [["Ca", "4c", 0, 0.235, 0.25], ["Zn", "4c", 0, 0.6559, 0.25], ["Zn", "4c", 0, 0.8997, 0.25], ["Zn", "8e", 0.2879, 0, 0]], "relaxed_in": "r²SCAN", "starting_structure": "a calculated one from the Open Quantum Materials Database"}, "ground_state": {"method": "r²SCAN", "program": "dft", "energy_above_hull_meV_per_atom": 25, "magnetic_order": "none"}, "notes_on_the_results": {"notes": ["At Ca, a coarser mesh of k-points may change the gradient by up to a quarter, or by 0.04 × 10²¹ V/m² where it is small."]}, "run_times": {"this_property": ["r²SCAN single point with electric field gradients, 2 runs (10 atoms): 15 s (1,024 k-points) and 28 s (2,200 k-points) on 16 vCPUs (AMD EPYC)."]}}